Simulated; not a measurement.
{"formula": "Sc5Co2PdIn2", "space_group": "P4/mbm", "property": "magnetic ground state among collinear orders", "method": {"name": "r²SCAN", "program": "dft", "known_error": "On metals of V to Ni other than oxides and halides in our tests, it told rightly whether a magnet has a net moment or is an antiferromagnet in 82 of 96, made strong magnets' net moments 14% too large on average, and gave moments to 13 of 22 that have no magnetic order. Its competing phases and elements may have used any of our builds. Put on one zero, their energies agreed within 0.13 meV per atom in nine of ten, but about one magnetic run in fifty ended in another state."}, "notes": ["The moments are spins alone, and a site's is that within a sphere whose radius is about 0.4 of its atom's shortest bond.", "A label such as Sc1 counts that element's sites, in the structure's order.", "r²SCAN puts the magnetic metals Cr, Fe and Co too low in energy beside many of their compounds, so one that has been made can seem unstable, most of all where that element is among its competing phases.", "Plain r²SCAN's moments in the antiferromagnetic metals that we tested were about right where the measured ones are large, but 1 to 2 μB too high where those are about 2 μB or less. Plain r²SCAN also gives moments, small or large, to many metals that have no magnetic order."], "caution": "Some of these results are doubtful; see the notes after them.", "values": {"magnetic_order": "antiferromagnetic", "kind_of_order_is_decided_in_this_method": false, "net_moment_μB_per_formula_unit": 0.0, "site_moments_μB": {"Sc1": [0.11, -0.11], "Sc2": [0.11, -0.11], "Co": [0.75, -0.75]}, "list_of_orders": [{"order": "parallel spins", "energy_meV_per_magnetic_atom": 0}, {"order": "the ground state's order (spins opposed in none of the Co–Co pairs at 4.07 Å and all at 6.00 Å)", "energy_meV_per_magnetic_atom": 1.9}, {"order": "spins opposed in half of the Co–Co pairs at 4.07 Å and half at 6.00 Å", "energy_meV_per_magnetic_atom": 3.0}, {"order": "spins opposed in all of the Co–Co pairs at 4.07 Å and half at 6.00 Å", "energy_meV_per_magnetic_atom": 4.5}]}, "structure": {"cell": {"a": 10.863, "c": 3.247}, "sites": [["Sc", "2c", 0, 0.5, 0.5], ["Sc", "8j", 0.071, 0.2027, 0.5], ["Co", "4g", 0.3676, 0.8676, 0], ["Pd", "2a", 0, 0, 0], ["In", "4g", 0.1738, 0.6738, 0]], "relaxed_in": "r²SCAN", "starting_structure": "a calculated one from the Alexandria database"}, "ground_state": {"method": "r²SCAN", "program": "dft", "energy_above_hull_meV_per_atom": 114}, "notes_on_the_results": {"notes": ["By their coarse meshes of k-points, the list's energies can be several meV off.", "The magnetic order is undecided, since the lowest states are too close to rank with confidence. One of them has a net moment of 0.6 μB per formula unit, and the values are for another. Spins are parallel out to 5.21 Å, and opposed in all of the Co–Co pairs at 6.00 Å and in none at 6.49 Å. The spins form (100) layers 2.5 to 2.9 Å apart, two up and two down.", "This is the lowest state found from 11 collinear starts. The list's distances and energies, per Co, are from rougher runs with fewer k-points, on the structure relaxed from parallel spins. With the full k-points, and relaxed only where that promised a gain, this state lies 0.6 meV per Co below parallel spins. Relaxing this order promised next to no gain, so its structure is the one to which the parallel start relaxed. The list leaves out further states, from +4.7 up."]}}